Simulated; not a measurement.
{"formula": "KAgPo", "space_group": "P4/nmm", "property": "Bader charges", "method": {"name": "r²SCAN+rVV10, with Bader's analysis of the density", "program": "our DFT code", "known_error": "In our tests on over 100 crystals, our DFT code's and VASP's mean charges of an element differed by 0.01 e in the median, and by about 0.3 e at most, in perchlorates, where our DFT code's match a calculation with all the electrons."}, "notes": ["A Bader charge is not an oxidation state: in a salt it's usually smaller, and in an alloy it also counts how the atoms share the space.", "Our own script averages the atoms' charges, and gives any maximum of the density on a bond between two like atoms of a non-metal or metalloid to those atoms.", "The values leave out spin–orbit coupling.", "The remaining notes are on the crystal's structure and ground state.", "Nearly all the compounds of Po from which the hull is built are copies of like elements' compounds, so a missing competing phase is likelier than usual.", "Without spin–orbit coupling, the gap in r²SCAN+rVV10 of a compound of Pb, Bi or Po can be far wider than the real one, as it is in PbTe and Bi₂Te₃.", "With spin–orbit coupling a gap in r²SCAN+rVV10 is usually too narrow, so it needn't be nearer the real one than the gap without."], "values": {"mean_charges_e": {"K": 0.76, "Ag": 0.04, "Po": -0.81}, "mean_basin_volumes_Å3": {"K": 22.7, "Ag": 23.3, "Po": 49.3}}, "structure": {"origin_choice": 2, "cell": {"a": 4.891, "c": 7.971}, "sites": [["K", "2c", 0.25, 0.25, 0.3231], ["Ag", "2a", 0.75, 0.25, 0], ["Po", "2c", 0.25, 0.25, 0.7819]], "relaxed_in": "r²SCAN+rVV10", "starting_structure": "a guess, made by putting other elements into another crystal's structure, with its cell estimated from like compounds, by learned potentials and a fit to DFT's volumes"}, "ground_state": {"method": "r²SCAN+rVV10", "program": "our DFT code", "energy_above_hull_meV_per_atom": 7, "magnetic_order": "none"}, "run_times": {"this_property": ["Our DFT code, r²SCAN+rVV10 single point with Bader charges (6 atoms, 192 k-points): 9 s on 4 vCPUs (AMD EPYC)."]}}